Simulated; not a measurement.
{"formula": "USb", "space_group": "Pm-3m", "property": "Mössbauer parameters", "of": {"nucleus": "121Sb"}, "method": {"name": "r²SCAN+rVV10", "program": "dft", "known_error": "In our tests its isomer shifts missed 16 measured ones by 0.5 mm/s on average, and its quadrupole couplings missed 83 measured ones of various elements, three of them Sb's, by 10% in the median."}, "notes": ["The parameters are for atoms at rest. Velocities are for the γ ray of 37.13 keV.", "The hyperfine field rests on the calculated magnetic order, leaves out its orbital and dipolar parts, and isn't given as a value. At Sb in Pd₂MnSb it was 15% too large (Phys. Rev. C 13, OSTI 7362589).", "The isomer shift is against InSb, from the density at the nucleus by a straight line that is fitted to the measured shifts of 16 sites. In our tests that line put InSb itself at +0.47 mm/s, and not at zero. How well it ranks similar crystals hasn't been tested.", "The values leave out spin–orbit coupling.", "The remaining notes are on the crystal's structure and ground state.", "A real form can lie above another if it is made at high pressure or temperature. DFT can also misrank two forms, as r²SCAN puts rutile above anatase, and hcp Co above bcc.", "A partly filled 5f shell has several states in r²SCAN, and a calculation can end in one that is up to 0.1 eV per atom above the lowest, with another gap and another ranking of the magnetic orders. In our tests, r²SCAN's volumes for metals with moments on uranium ran from 4% too small to 7% too large.", "DFT can miss strong correlation in the 5f bands of uranium, so the real states at the Fermi level may be quite different.", "r²SCAN+rVV10 can give a metal moments that are too large, or that the real one lacks, and can choose the wrong order."], "caution": "The crystal's structure or ground state is in some doubt; see the notes after the results.", "structure": {"cell": {"a": 3.738}, "sites": [["U", "1a", 0, 0, 0], ["Sb", "1b", 0.5, 0.5, 0.5]], "relaxed_in": "r²SCAN+rVV10", "starting_structure": "a calculated one from the Materials Project"}, "values": {"sites": {"Sb": {"isomer_shift_mm_per_s": 1.08, "quadrupole_coupling_mm_per_s": 0, "contact_hyperfine_field_T": null}}}, "ground_state": {"method": "r²SCAN+rVV10", "program": "dft", "energy_above_hull_meV_per_atom": 107, "magnetic_order": "ferromagnetic"}, "notes_on_the_results": {"notes": ["At Sb the calculation gives a contact hyperfine field of −48.7 T, counted as positive along the crystal's net spin moment.", "By Löwdin's projections, Sb's valence shell holds 1.41 s and 3.41 p electrons. These counts move charge from anions to cations, so they compare only between sites with like neighbours, and to about 0.03 electron. In a few test crystals an s electron was worth about −19 mm/s of shift, and a p electron +1.", "The remaining notes are on the crystal's structure and ground state.", "The crystal lies 107 meV per atom above another structure of this formula, one from the Materials Project in space group R-3m.", "The ground state's moments on uranium are the spins alone, without the orbital moments that spin–orbit coupling brings. The real moments on uranium, and their order, may be quite different, and in many such metals they vanish.", "Spin–orbit coupling takes the ground state's density of states at the Fermi level from 0.24 to 0.34 per eV per atom."]}, "run_times": {"this_property": ["r²SCAN+rVV10 single point with electric field gradients (2 atoms, 19,652 k-points, spin-polarised): 22 s on 16 vCPUs (AMD EPYC).", "r²SCAN+rVV10 single point with electric field gradients (2 atoms, 8,788 k-points, spin-polarised): 30 s on 4 vCPUs (AMD EPYC).", "r²SCAN+rVV10 single point (2 atoms, 4,394 k-points, spin-polarised): 31 s on 4 vCPUs (AMD EPYC).", "Together these used 9.9 vCPU-minutes."]}}